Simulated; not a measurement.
{"formula": "Sc2(HPO3)3", "space_group": "P6_3/m", "property": "spin–orbit splittings at the band edges", "method": {"name": "r²SCAN with spin–orbit coupling", "program": "dft", "known_error": "In our tests on 11 semiconductors with no atom heavier than tellurium, r²SCAN's split-off energies were typically 5% under the measured ones (in Carrier and Wei, arXiv:cond-mat/0403409), while its gaps are usually too narrow, and its spin splittings have had only one test against measurement (Sakano et al., arXiv:1205.3005)."}, "notes": ["The bands, and so the gap, were made self-consistent with spin–orbit coupling, with no atom moved.", "The crystal has an inversion, which with time reversal keeps every level twofold, so no band's spins are split.", "The remaining notes are on the crystal's structure and ground state.", "The gap in r²SCAN is typically 20 to 30% too narrow, by our tests."], "values": {"r²SCAN_gap_without_the_coupling_eV": 5.33, "r²SCAN_gap_with_the_coupling_eV": 5.33, "valence_top_at": "M", "conduction_bottom_at": "Γ", "valence_spin_splitting_meV": 0, "valence_spin_splitting_coefficient_α_eV_Å": 0, "conduction_spin_splitting_meV": 0, "conduction_spin_splitting_coefficient_α_eV_Å": 0}, "structure": {"cell": {"a": 8.375, "c": 7.716}, "sites": [["Sc", "4f", "1/3", "2/3", 0.0459], ["H", "6h", 0.0076, 0.1766, 0.25], ["P", "6h", 0.355, 0.0421, 0.25], ["O", "6h", 0.139, 0.4997, 0.25], ["O", "12i", 0.1511, 0.7118, 0.5853]], "relaxed_in": "r²SCAN", "starting_structure": "a measured one from the Crystallography Open Database"}, "ground_state": {"method": "r²SCAN", "program": "dft", "energy_above_hull_meV_per_atom": 8, "magnetic_order": "none"}, "notes_on_the_results": {"notes": ["Without the coupling, neither edge is a threefold level that lies clear of the other bands, so no split-off energy is given."]}, "run_times": {"this_property": ["r²SCAN+SOC single point with band energies (34 atoms, 3×3×3 k-mesh, with a search for the band edges over many further k-points): 21 s on 16 vCPUs (AMD EPYC)."]}}